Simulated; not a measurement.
{"formula": "Cr6CN", "space_group": "P-1", "property": "magnetic ground state among collinear orders", "method": {"name": "r²SCAN", "program": "dft", "known_error": "On metals of V to Ni other than oxides and halides in our tests, it told rightly whether a magnet has a net moment or is an antiferromagnet in 82 of 96, made strong magnets' net moments 14% too large on average, and gave moments to 13 of 22 that have no magnetic order. Its competing phases and elements may have used any of our builds. Put on one zero, their energies agreed within 0.13 meV per atom in nine of ten, but about one magnetic run in fifty ended in another state."}, "notes": ["The moments are spins alone, and a site's is that within a sphere whose radius is about 0.4 of its atom's shortest bond.", "A label such as Cr3 counts that element's sites, in the structure's order.", "Plain r²SCAN's moments in the antiferromagnetic metals that we tested were about right where the measured ones are large, but 1 to 2 μB too high where those are about 2 μB or less. Plain r²SCAN also gives moments, small or large, to many metals that have no magnetic order.", "r²SCAN puts the magnetic metals Cr, Fe and Co too low in energy beside many of their compounds, so this crystal's energy above the hull may be too high."], "caution": "Some of these results are doubtful; see the notes after them.", "structure": {"cell": {"a": 4.634, "b": 4.842, "c": 5.177, "alpha": 66.2, "beta": 65.65, "gamma": 61.85}, "sites": [["Cr", "2i", 0.0397, 0.7534, 0.7403], ["Cr", "2i", 0.2826, 0.5924, 0.2113], ["Cr", "2i", 0.4011, 0.1034, 0.7175], ["C", "1a", 0, 0, 0], ["N", "1h", 0.5, 0.5, 0.5]], "relaxed_in": "r²SCAN", "starting_structure": "a calculated one from the Alexandria database"}, "values": {"magnetic_order": "antiferromagnetic", "kind_of_order_is_decided_in_this_method": true, "net_moment_μB_per_formula_unit": 0.0, "site_moments_μB": {"Cr3": [1.86, -1.86], "Cr2": [1.87, -1.87], "Cr1": [2.19, -2.19], "C": [0.13, -0.13], "N": [0.1, -0.1]}, "list_of_orders": [{"order": "spins opposed in all of the Cr–Cr pairs at 2.75 Å, 2/3 at 2.77 Å, all of the other Cr–Cr pairs at 2.79 Å and all of the bridged Cr–Cr pairs at 3.95 Å", "energy_meV_per_magnetic_atom": -374}, {"order": "the ground state's order (spins opposed in 2/3 of the Cr–Cr pairs at 2.75 Å, 2/3 at 2.77 Å, 2/3 of the other Cr–Cr pairs at 2.79 Å and none of the bridged Cr–Cr pairs at 3.95 Å)", "energy_meV_per_magnetic_atom": -326}, {"order": "spins opposed in 1/3 of the Cr–Cr pairs at 2.75 Å, 2/3 at 2.77 Å, 2/3 of the other Cr–Cr pairs at 2.79 Å and none of the bridged Cr–Cr pairs at 3.95 Å", "energy_meV_per_magnetic_atom": -271}, {"order": "parallel spins (1.4 μB on Cr)", "energy_meV_per_magnetic_atom": 0}]}, "ground_state": {"method": "r²SCAN", "program": "dft", "energy_above_hull_meV_per_atom": 151}, "notes_on_the_results": {"notes": ["By their coarse meshes of k-points, the list's energies can be several meV off.", "The crystal's relaxation began in space group R-3 with 8 atoms in the primitive cell, and didn't keep that symmetry.", "Spins are opposed in all of the Cr2–Cr2 pairs at 2.43 Å and in all of the Cr3–Cr3 pairs at 2.48 Å. The pairs that N bridges at over 140° are Cr–N–Cr at 3.86 to 4.09 Å (180°), all parallel.", "This is the lowest state found from 29 collinear starts. The list's distances and energies, per Cr, are from rougher runs with fewer k-points, on one structure from earlier in the search, far from the final one. With the two compared states relaxed and with the full k-points, this state lies 190 meV per Cr below the state without moments. The order that is lowest in the list ends 10.2 meV per Cr above this one. The list leaves out further states, from −201 up.", "By our own fit to the orders' energies, the couplings compete. So a non-collinear order, which this search leaves out, may be lower."]}}